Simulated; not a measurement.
{"formula": "AuCrS4", "space_group": "P2/m", "property": "refractive index and optical absorption", "method": {"name": "r²SCAN by independent particles, moved to HSE06's gap, without excitons, local fields, phonons or spin–orbit coupling", "program": "dft", "known_error": "We have no test on magnets, and in our tests on 54 other crystals with direct gaps over 1.2 eV, it missed the refractive index measured below the gap by 3% on average."}, "notes": ["HSE06 can open a false gap in a magnetic chalcogenide, pnictide or intermetallic compound of V, Cr, Fe, Co or Ni that is really a metal, or make a real gap far too wide: in one of our tests three times the measured one.", "The onsets share the error of HSE06's gap. In our tests on 44 magnetic insulators of 3d metals, HSE06 missed the measured gap, mostly an edge of absorption, by 0.7 eV on average, and was usually too wide.", "The remaining notes are on the crystal's structure and ground state.", "r²SCAN can choose the wrong magnetic order, or give one to a crystal that really has none."], "caution": "Some of these results are doubtful; see the notes after them.", "values": {"refractive_index_at_long_wavelengths": 3.15, "electronic_permittivity": 9.91, "refractive_index_at_589_nm": 3.86, "refractive_index_at_589_nm_by_polarisation": {"at 30° from a": 3.35, "at 29° from c": 3.98, "along b": 4.21}, "birefringence_at_long_wavelengths": 0.464, "birefringence_at_589_nm": 0.858, "abbe_number": null, "onset_of_direct_absorption_at_1_per_μm_eV": 1.82, "onset_above_band_gap_eV": 1.0, "onset_of_direct_absorption_at_10_per_μm_eV": 2.29, "direct_absorption_at_589_nm_per_μm": 4.6, "efficiency_of_an_ideal_solar_cell_0.5_μm_thick_by_direct_absorption_percent": 10.2}, "structure": {"cell": {"a": 4.74, "b": 3.534, "c": 6.994, "beta": 91.5}, "sites": [["Au", "1a", 0, 0, 0], ["Cr", "1f", 0, 0.5, 0.5], ["S", "2m", 0.3203, 0, 0.4095], ["S", "2n", 0.1964, 0.5, 0.8207]], "relaxed_in": "r²SCAN", "starting_structure": "a guess, made by putting other elements into another crystal's structure, and relaxing or resizing it with learned potentials"}, "ground_state": {"method": "r²SCAN", "program": "dft", "energy_above_hull_meV_per_atom": 53, "magnetic_order": "antiferromagnetic"}, "notes_on_the_results": {"notes": ["Every transition is moved up by 0.80 eV, which makes the least direct gap 1.56 eV, as in HSE06. The band gap in HSE06 is 0.82 eV, and without phonons nothing is absorbed between the two.", "The transition across r²SCAN's least direct gap is weak: its Kane energy 2|p|²/m is 0.06 eV, as a mean over polarisations. The first transition at that point whose mean Kane energy is 1 eV or more lies 1.05 eV higher.", "Some polarisation reaches 1 per μm at 1.61 eV, and at 1.93 eV all of them do, a spread of 0.32 eV. The first polarisation lies along b and the last at 22° from c, 90° apart.", "Up to 9 eV, the mean ε₂, smoothed, has peaks of 14 at 3.3 eV and 5.5 at 7.4 eV.", "Light of 589 nm lies above the direct gap, so the index there is the real part of a complex one, which we haven't tested and which can change fast with the wavelength. The mean index rises by 0.6160 from 656 to 486 nm, for an Abbe number of 4.7, which doesn't count, since the crystal absorbs at or near those wavelengths.", "Sunlight (AM1.5G) offers 53.2 mA/cm² above the band gap of 0.82 eV, of which a film 500 nm thick on a mirror, with no reflection at its front, absorbs 21.6 by direct transitions. With only the radiative loss of a perfect absorber with that gap, a film's efficiency would be 10.2%. With so indirect a gap a real film also absorbs with a phonon's help, as silicon does, and could be far more efficient. That is as uncertain as the absorption near the edge.", "The shift exceeds the gap that it corrects, so the strength of the absorption near the edge is uncertain. Where that absorption is strong, the index is uncertain too, even at long wavelengths. In a magnet one shift for all transitions is crude, and those within an ion's own shell, which colour many such crystals, are missing. If p, d or f levels of Au form a band edge, spin–orbit coupling mixes them, which can brighten a weak or forbidden transition, though not one that parity forbids, and can shrink the spread between polarisations.", "The remaining notes are on the crystal's structure and ground state.", "Calculated moments can open a gap as narrow as this crystal's in one that is really a metal, as r²SCAN's do in TaSe₂, though a real gap may also be wider."]}, "run_times": {"this_property": ["HSE06 single point with band energies (12 atoms, 48 k-points, bands at 7 k-points, spin-polarised): 90 s on 16 vCPUs (AMD EPYC).", "PBEsol+U single point, 6 runs (12 atoms, 12 k-points, spin-polarised): 6 to 14 s each on 4 vCPUs (AMD EPYC), summing to 53 s.", "PBEsol+U search for the lowest filling of the orbitals (12 atoms, 12 k-points, spin-polarised, light settings): 6 s on 4 vCPUs (AMD EPYC).", "HSE06 single point with band energies (12 atoms, 48 k-points, bands at 7 k-points, spin-polarised): 4.9 min on 16 vCPUs (AMD EPYC).", "r²SCAN single point with independent-particle optics, 2 runs (12 atoms, 168 k-points, spin-polarised): 17 s (1 k-point for the optics, 28 empty bands) and 5.1 min (56 empty bands) on 16 vCPUs (AMD EPYC).", "Together these used 3.2 vCPU-hours."]}}